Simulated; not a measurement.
{"formula": "C11H14ClNO2", "space_group": "P2_1", "property": "effective masses", "method": {"name": "r²SCAN+rVV10 without spin–orbit coupling or phonons, as the bare bands' conductivity masses, averaged over each edge's carriers at 300 K", "program": "The DFT code and BoltzTraP2 26.3.1"}, "notes": ["A carrier's mass is the harmonic mean over directions.", "The distance to the next band is the least at one k-point, among the states within 0.1 eV of the edge.", "Values are capped at 50 mₑ. A heavier mass is only rough, and the interpolation's noise can make it far too light.", "Coordinates of k are in the reciprocal axes of the conventional cell.", "The remaining notes are on the crystal's structure and ground state.", "In a crystal of molecules, the gap in r²SCAN+rVV10 was typically 35 to 45% narrower than by G₀W₀ in our tests."], "values": {"electron_mass_mₑ": 6.6, "electron_masses_by_direction_mₑ": {"along b": 2.9, "at 5° from [101]": 12, "along [10−1]": "over 50"}, "electron_density_of_states_mass_mₑ": 7.6, "effective_density_of_conduction_states_at_300_K_per_cm3": 5.2e+20, "conduction_bottom_at": "near k = (0.36, 0, −0.47)", "distance_to_the_next_conduction_band_eV": 0.0, "hole_mass_mₑ": 5.2, "hole_masses_by_direction_mₑ": {"along b": 1.9, "along [101]": 28, "at 3° from [10−1]": "over 50"}, "hole_density_of_states_mass_mₑ": 9.8, "effective_density_of_valence_states_at_300_K_per_cm3": 7.7e+20, "valence_top_at": "near k = (0.04, 0.46, 0.48)", "distance_to_the_next_valence_band_eV": 0.0}, "structure": {"cell": {"a": 10.628, "b": 4.684, "c": 11.381, "beta": 109.92}, "sites": [["C", "2a", 0.0063, 0, 0.3238], ["C", "2a", 0.1068, 0.3619, 0.7788], ["C", "2a", 0.133, 0.4396, 0.9031], ["C", "2a", 0.1354, 0.8248, 0.3536], ["C", "2a", 0.1788, 0.7757, 0.2402], ["C", "2a", 0.1832, 0.1458, 0.752], ["C", "2a", 0.2324, 0.3041, 0.9993], ["C", "2a", 0.2492, 0.9748, 0.4531], ["C", "2a", 0.2826, 0.0069, 0.847], ["C", "2a", 0.3059, 0.0879, 0.9699], ["C", "2a", 0.4565, 0.9202, 0.6272], ["H", "2a", -0.0035, 0.2115, 0.4729], ["H", "2a", 0.0242, 0.2139, 0.2937], ["H", "2a", 0.0762, 0.6112, 0.9255], ["H", "2a", 0.1036, 0.6522, 0.1687], ["H", "2a", 0.1191, 0.6172, 0.3897], ["H", "2a", 0.1658, 0.0846, 0.6559], ["H", "2a", 0.1933, 0.9782, 0.1989], ["H", "2a", 0.2546, 0.3693, 0.0954], ["H", "2a", 0.2729, 0.6579, 0.2681], ["H", "2a", 0.3182, 0.5916, 0.5314], ["H", "2a", 0.3411, 0.837, 0.8266], ["H", "2a", 0.4348, 0.1003, 0.6781], ["H", "2a", 0.476, 0.4927, 0.4207], ["H", "2a", 0.4938, 0.2537, 0.3066], ["O", "2a", 0.0282, 0.5222, 0.5654], ["O", "2a", 0.265, 0.2364, 0.4506], ["N", "2a", 0.3337, 0.8064, 0.5392], ["Cl", "2a", 0.4317, 0.9183, 0.089]], "relaxed_in": "r²SCAN+rVV10", "starting_structure": "a measured one from the Crystallography Open Database"}, "ground_state": {"method": "r²SCAN+rVV10", "program": "dft", "energy_above_hull_meV_per_atom": 189, "magnetic_order": "none"}, "notes_on_the_results": {"notes": ["Electrons, whose edge lies at a point near k = (0.36, 0, −0.47): 2.85 mₑ along b, 11.5 at 5° from [101] and 57 along [10−1], with a harmonic mean of 6.59. Their density-of-states mass, with all bands and valleys, is 7.59 mₑ. At the edge's own wavevector, the next band lies 0.03 eV higher. Among the states within 0.1 eV of the edge, that vertical distance falls to zero.", "Holes, whose edge lies at a point near k = (0.04, 0.46, 0.48): 1.86 mₑ along b, 28.0 along [101] and 790 at 3° from [10−1], with a harmonic mean of 5.23. Their density-of-states mass, with all bands and valleys, is 9.78 mₑ. At the edge's own wavevector, the next band lies 0.02 eV lower. Among the states within 0.1 eV of the edge, that vertical distance falls to zero."], "on_the_method": {"known_error": "We have no test on crystals of molecules or on bands as narrow as its electrons' and holes', whose masses depend strongly on the functional, and whose real carriers often hop as small polarons."}}, "run_times": {"this_property": ["r²SCAN+rVV10 single point with band energies, 6 runs (58 atoms, 24 k-points): from 10 s (bands at 2 k-points) to 97 s (bands at 320 k-points) on 16 vCPUs (AMD EPYC), summing to 4.8 min.", "BoltzTraP2, band interpolation and Boltzmann transport (58 atoms, 8 bands, 372 irreducible k-points): 5 s on 4 vCPUs (AMD EPYC).", "Together these used 78 vCPU-minutes."]}}